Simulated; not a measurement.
{"formula": "LiBF4", "space_group": "P3_121", "property": "large polarons", "method": {"name": "r²SCAN, by Fröhlich's model and Feynman's solution of it, from the band masses, the Born charges and the vibrations at Γ", "program": "dft", "known_error": "In our tests on six simple semiconductors and halides, the electrons' coupling lay within 20% of the value that follows from measurements in five (listed by Devreese, arXiv:cond-mat/0004497) and was half of it in CuCl (whose measured phonon we took from memory), and holes, edges of d or f bands and compounds of Pb, Bi or Po weren't tested."}, "notes": ["Masses are in electron masses, at the polar phonons' energy from each band edge, and α is the Fröhlich coupling. The model leaves out short-range forces, which can trap a carrier whatever its α.", "The remaining notes are on the crystal's structure and ground state.", "The gap of a halide in r²SCAN is typically 25 to 35% too narrow, by our tests."], "caution": "Some of these results are doubtful; see the notes after them.", "structure": {"cell": {"a": 4.815, "c": 10.917}, "sites": [["Li", "3a", 0.4557, 0, "1/3"], ["B", "3b", 0.45, 0, "5/6"], ["F", "6c", 0.0889, 0.6628, 0.2657], ["F", "6c", 0.1529, 0.7418, 0.7983]], "relaxed_in": "r²SCAN", "starting_structure": "a measured one from the Crystallography Open Database"}, "values": {"electron_frohlich_coupling": 4.95, "electron_polaron_binding_meV": 283, "electron_polaron_mass_m_e": 2.7, "hole_frohlich_coupling": 31.3, "hole_polaron_binding_meV": null, "hole_polaron_mass_m_e": null, "mean_longitudinal_polar_phonon_meV": 53}, "ground_state": {"method": "r²SCAN", "program": "dft", "energy_above_hull_meV_per_atom": 5, "magnetic_order": "none"}, "notes_on_the_results": {"notes": ["ε∞ is 1.68 and ε₀ is 3.64, and 1/ε∞ − 1/ε₀, as a mean over directions, is 0.319. The longitudinal polar modes that screen most lie between 8 and 144 meV. One mean stands for them only roughly.", "Electrons, at Γ: the conductivity mass is 0.72, and α uses ⟨√m⟩² = 0.72. Summed over the polar modes, α is 4.95, and with a mean phonon of 53 meV the length √(ħ/2mω) is 10.0 Å. The polaron is bound by 283 meV, and its mass is 2.7.", "Holes, at M: the conductivity mass is 24, and α uses ⟨√m⟩² = 28, over 2 bands. Summed over the polar modes, α is 31.27, and with a mean phonon of 53 meV the length √(ħ/2mω) is 1.6 Å. The polaron is bound by 5650 meV, and its mass is 510000. The bands' mixing, which is left out, would make the polaron heavier. By direction and band, the masses run from about 10 to 66 or more, so one mass stands for them only roughly. The polaron's binding and mass count as no value, since so strongly coupled a carrier may well trap itself and hop, which a large polaron's model doesn't describe.", "The remaining notes are on the crystal's structure and ground state.", "The crystal lies 5 meV per atom above another structure of this formula, one from our own calculations in space group Cmcm."]}, "run_times": {"this_property": ["r²SCAN DFPT Γ-point phonons, permittivity and Born charges with their ground state (18 atoms, 75 k-points, further k-points of its own for the field's response): 33 s on 16 vCPUs (AMD EPYC).", "r²SCAN single point with band energies, 2 runs (18 atoms, 75 k-points): 9 s (bands at 56 k-points) and 10 s (bands at 98 k-points) on 16 vCPUs (AMD EPYC).", "r²SCAN single point with band energies, 2 runs (18 atoms, 75 k-points, bands at 15 k-points): 11 to 12 s each on 4 vCPUs (AMD EPYC).", "Together these used 15 vCPU-minutes."]}}